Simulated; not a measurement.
{"formula": "HgZnS2", "space_group": "Pmn2_1", "property": "point defect", "of": {"defect": "Zn vacancy"}, "method": {"name": "HSE06 supercell at one k-point, with the atoms held where r²SCAN left them after a search in PBEsol, and corrected for its size", "program": "VASP 6.6.1, with our DFT code for the band gap and the permittivities, and pydefect 0.10.1 for the correction"}, "notes": ["Charges from +2 to −2 were calculated, in a supercell of 48 atoms whose images lie 9.6 Å apart. There, at one mean-value k-point, away from Γ, VASP relaxed 31 defect structures with PBEsol, and then, with r²SCAN, the best at each charge that the defect held. A relaxation stops, often at its first step in the second functional, once it is predicted to gain under 4 meV more in the first or 8 meV in the second, and that gain is counted. One that runs out of steps may have up to 50 meV left. The size correction (after Kumagai and Oba) uses a static permittivity of 12.1 to 14.9 by axis.", "At a charge of 0 or above, the vacancy's holes can bond the anions around it in many ways. So further starting structures brought those anions together, or moved one towards the empty site. The most promising new structures, if any, were also relaxed in r²SCAN, and count where it finds them clearly lower. A still lower one isn't ruled out.", "Only the nearest neighbours are listed, so longer bonds may be left out."], "caution": "Some of these results are doubtful; see the notes after them.", "values": {"host_band_gap_eV": 1.49, "stable_charges": [2, 0, -2], "transition_levels": [{"charges": "+2/0", "above_valence_band_eV": 0.44, "below_conduction_band_eV": 1.06}, {"charges": "0/-2", "above_valence_band_eV": 0.7, "below_conduction_band_eV": 0.79}]}, "structure": {"cell": {"a": 3.957, "b": 7.012, "c": 6.495}, "sites": [["Hg", "2a", 0, 0.1002, 0], ["Zn", "2a", 0, 0.4212, 0.4962], ["S", "2a", 0, 0.1066, 0.6062], ["S", "2a", 0, 0.4409, 0.1331]], "relaxed_in": "r²SCAN", "starting_structure": "a calculated one from the Alexandria database"}, "ground_state": {"method": "r²SCAN", "program": "our DFT code", "energy_above_hull_meV_per_atom": 39, "magnetic_order": "none"}, "notes_on_the_results": {"notes": ["VASP then ran HSE06 on five of the defect's structures and on the perfect cell, with the atoms held. Those are the states that were stable in r²SCAN or might become so, and the hybrid hasn't tested any other charge. The valence-band top is the perfect cell's highest level, moved by r²SCAN's step from its k-point to the true top, and the gap of 1.5 eV is HSE06's by our DFT code. These values leave out spin–orbit coupling, which hardly changes the ground state's gap.", "As the Fermi level rises through the gap, the defect's charge goes from +2 to 0, then −2. (+2/0) lies 0.44 eV above the valence-band top and 1.06 eV below the conduction-band bottom. It takes more than one electron at once (negative U), and there the charge +1 lies 0.30 eV higher. (0/−2) lies 0.70 eV above the valence-band top and 0.79 eV below the conduction-band bottom. It takes more than one electron at once (negative U), and there the charge −1 lies 0.45 eV higher.", "Counting from the valence-band top, the study from r²SCAN's energies, in the same gap, has (+2/0) at 0.31 eV; (0/−2) at 0.62 eV.", "At a charge of −2, its 4 nearest S (at first 2.32 to 2.37 Å away) move by up to 0.2 Å inwards. At a charge of 0, one S atom nearby moves 1.1 Å towards the site, and then has 1 S at 2.09 Å, while one other S atom moves 0.6 Å. At a charge of +2, one S atom nearby moves 2.1 Å, into the empty site, and then has 2 S at 2.10 Å.", "At a charge of +2, HSE06 leaves a force of 0.7 eV/Å, net of any in the perfect cell, on an atom, so that state might gain up to some tenths of an eV by relaxing.", "The remaining notes are on the crystal's structure and ground state.", "Another structure of this formula, one built by analogy in space group P-4m2, lies 5 meV per atom below the crystal.", "Without spin–orbit coupling, a narrow gap in r²SCAN of a compound of Sb, Te, Hg or Tl can be too wide as well as too narrow."], "on_the_method": {"known_error": "This sort of defect wasn't checked systematically, but donors' levels deeper than 0.1 eV were 0.3 eV from measured ones on average, and anion vacancies' 0.5 eV."}}, "run_times": {"this_property": ["Our DFT code, r²SCAN single point (8 atoms, 54 k-points): 9 s on 4 vCPUs (Intel Xeon).", "Our DFT code, HSE06 single point (8 atoms, 108 k-points): 96 s on 16 vCPUs (Intel Xeon).", "Our DFT code, r²SCAN single point with band energies (8 atoms, 108 k-points, bands at 4 k-points): 12 s on 4 vCPUs (Intel Xeon).", "Our DFT code, r²SCAN DFPT Γ-point phonons, permittivity and Born charges with their ground state (8 atoms, 128 k-points, further k-points of its own for the field's response): 47 s on 16 vCPUs (Intel Xeon).", "pydefect, finite-size charge corrections, 33 runs: 2 to 3 s each on 4 vCPUs, summing to 67 s.", "Its runs, timed or not, include those on the perfect crystal, and the semilocal search for the defect's structures."]}}